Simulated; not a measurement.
{"formula": "PtCuIn4", "space_group": "P4/mmm", "property": "optical response and colour of a metal", "method": {"name": "r²SCAN", "program": "dft", "known_error": "In our tests on 21 metals, its reflectance near 633 nm missed the measured one by 4 percentage points in the median, but by 19 to 28 in copper, TiN and AuAl₂, and in an earlier test by 38 in VN."}, "notes": ["The spectrum is that of independent particles, without local fields or spin–orbit coupling. The free electrons' damping isn't calculated, but taken as 0.1 eV. The transitions between bands are smeared by 0.1 eV, and their lifetimes, which would smooth peaks and dips, are left out.", "A reflectance is a flat surface's at normal incidence, and the colour is that of its mirror reflection in daylight. They and ε are means over polarisations. The film is free-standing and has that mean ε, and the sunlight is AM1.5G. The sphere is far smaller than the wavelength, and a value for a range is a mean over photon energy. The dip is the lowest clear local minimum from 390 to 750 nm, and its place is only rough.", "The lowest plasmon is taken as the first energy at which ε₁ rises through zero with an ε₂ under 2, or under 5 if that zero is sharp. The strongest peak of energy loss can lie far higher. Over 8 eV ε₁ often grazes zero, so the plasmon can be many eV wide, and another zero could have counted. Its energy hasn't been tested against measurement."], "structure": {"cell": {"a": 4.495, "c": 6.35}, "sites": [["Pt", "1a", 0, 0, 0], ["Cu", "1d", 0.5, 0.5, 0.5], ["In", "4i", 0, 0.5, 0.2545]], "relaxed_in": "r²SCAN", "starting_structure": "a calculated one from the Alexandria database"}, "values": {"unscreened_plasma_energy_of_free_electrons_eV": 7.39, "least_unscreened_plasma_energy_over_polarisations_eV": 7.2, "polarisation_of_plasmon_and_onset": "none, as they are those of the mean ε", "lowest_plasmon_eV": 12.34, "interband_onset_eV": null, "reflectance_percent": {"450 nm": 71, "550 nm": 60, "633 nm": 62, "650 nm": 64}, "permittivity_at_633_nm": {"ε1": -8.0, "ε2": 15}, "dip_in_reflectance": {"wavelength_nm": 550, "reflectance_percent": 60}, "interband_ε2": {"0.5 eV": 64, "0.75 eV": 42, "1 eV": 27, "1.25 eV": 17, "1.5 eV": 13, "2 eV": 15, "3 eV": 9.3, "5 eV": 4.3}, "plasmonic_quality_−ε1/ε2_at_633_nm": 0.53, "colour_CIELAB": {"L*": 82, "a*": 4, "b*": -7, "C*": 8}, "sunlight_absorbed_by_an_opaque_piece_percent": 25, "daylight_through_a_10_nm_film_percent": 24, "width_of_hyperbolic_range_eV": 0.0, "absorption_of_a_small_sphere_in_water_um2_per_um3": {"400 to 700 nm": 14, "700 to 1350 nm": 3.3}, "mean_interband_ε2_from_800_to_2500_nm": 30}, "ground_state": {"method": "r²SCAN", "program": "dft", "energy_above_hull_meV_per_atom": 0, "magnetic_order": "none"}, "notes_on_the_results": {"notes": ["The free electrons' plasma energy is 7.39 eV (7.5 across c and 7.2 along c). With the transitions between bands, the lowest plasmon lies at 12.34 eV, where the mean ε₁ rises through zero and ε₂, with the free electrons' part, is 0.86.", "Up to 8 eV, the mean ε₂ of the transitions between bands has a local peak of 19 at 2.5 eV. It is already over 1 at 0.3 eV, the lowest energy that is looked at, so no onset is given. A clear window, in which it stays under 1 just above the plasmon, is looked for only where the plasmon lies under 5 eV.", "The absorption of a small sphere of it in water has no strong, clear peak between 0.5 and 5 eV, but rises to 122 μm² per μm³ by 5 eV. The sphere's plasmon needs ε₁ near −3.5 and a small ε₂."]}, "run_times": {"this_property": ["r²SCAN single point with independent-particle optics (6 atoms, 490 k-points, 42 empty bands): 16 min on 4 vCPUs (AMD EPYC)."]}}